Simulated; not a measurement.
{"formula": "V2Pd8Cu", "space_group": "C2/m", "property": "Bader charges", "method": {"name": "r²SCAN, with Bader's analysis of the density", "program": "our DFT code", "known_error": "In our tests on over 100 crystals, our DFT code's and VASP's mean charges of an element differed by 0.01 e in the median, and by about 0.3 e at most, in perchlorates, where our DFT code's match a calculation with all the electrons."}, "notes": ["Sites are numbered by element in the order of the structure's list, and are given only where an element's atoms differ by 0.05 e or more.", "A Bader charge is not an oxidation state: in a salt it's usually smaller, and in an alloy it also counts how the atoms share the space.", "Our own script averages the atoms' charges, and gives any maximum of the density on a bond between two like atoms of a non-metal or metalloid to those atoms.", "Electrons between the atoms, as in an electride, count as an atom's unless the density has a maximum there.", "The remaining notes are on the crystal's structure and ground state.", "r²SCAN can give a metal moments that are too large, or that the real one lacks, and can choose the wrong order."], "caution": "The crystal's structure or ground state is in some doubt; see the notes after the results.", "values": {"mean_charges_e": {"V": 1.23, "Pd": -0.34, "Cu": 0.26}, "charges_of_unlike_sites_e": {"Pd1": -0.39, "Pd2": -0.34, "Pd3": -0.41, "Pd4": -0.22}, "mean_basin_volumes_Å3": {"V": 10.0, "Pd": 15.9, "Cu": 11.7}}, "structure": {"cell": {"a": 13.776, "b": 3.92, "c": 6.105, "beta": 105.79}, "sites": [["V", "4i", 0.2752, 0, 0.3536], ["Pd", "4i", 0.0976, 0, 0.4576], ["Pd", "4i", 0.1798, 0, 0.9163], ["Pd", "4i", 0.357, 0, 0.8032], ["Pd", "4i", 0.4548, 0, 0.2691], ["Cu", "2a", 0, 0, 0]], "relaxed_in": "r²SCAN", "starting_structure": "a calculated one from the Alexandria database"}, "ground_state": {"method": "r²SCAN", "program": "our DFT code", "energy_above_hull_meV_per_atom": 31, "magnetic_order": "ferromagnetic", "kind_of_order_is_decided_in_this_method": false}, "notes_on_the_results": {"notes": ["The remaining notes are on the crystal's structure and ground state.", "The magnetic order is undecided, since the lowest states are too close to rank with confidence."]}, "run_times": {"this_property": ["Our DFT code, r²SCAN single point with Bader charges (11 atoms, 768 k-points, spin-polarised): 2.2 min on 16 vCPUs (Intel Xeon)."]}}